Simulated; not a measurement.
{"formula": "ScHSe", "space_group": "P-6m2", "property": "relaxed structure and formation energy", "method": {"name": "r²SCAN", "program": "dft", "known_error": "On compounds other than oxides and halides in our tests, it missed measured formation enthalpies by 0.06 eV per atom and volumes by 1.6% on average. Its competing phases and elements may have used any of our builds. Put on one zero, their energies agreed within 0.13 meV per atom in nine of ten, but about one magnetic run in fifty ended in another state."}, "notes": ["A learned potential took the relaxation's first steps, and DFT finished it. No distortion of lower symmetry was looked for, except any that an order of spins or orbitals brings, so the crystal may be unstable against one.", "The hull is built from a list of measured and predicted phases of these elements, in the same method. Most of those were relaxed by a learned potential and then loosely by DFT, which in a few left the potential's cell as it was.", "In our tests the cohesive energies of 22 transition metals missed by 0.4 eV per atom on average, and a compound carries its elements' errors in proportion.", "The formation energy leaves out zero-point energy, which matters with so much hydrogen.", "The formation energy is relative to hcp Sc (ferromagnetic in r²SCAN, unlike the real metal; the moments lower that metal by about 40 meV per Sc atom), H₂ molecules and trigonal Se.", "Our list of phases has no other structure of this formula, so none was compared."], "values": {"formation_energy_eV_per_atom": -1.414, "energy_above_hull_meV_per_atom": 0, "cohesive_energy_eV_per_atom": 4.38, "band_gap_eV": 1.07, "gap_is_direct": true, "least_direct_gap_eV": 1.07, "density_g_per_cm3": 4.98, "volume_Å3_per_atom": 13.9, "magnetic_order": "none", "dimensions_of_bonding": 3, "is_polar": false, "nearest_neighbours_Å": {"Sc–H": 2.08, "Sc–Se": 2.79}, "neighbours": {"Sc": "3 H at 2.08 Å and 6 Se at 2.79 Å", "H": "3 Sc at 2.08 Å", "Se": "6 Sc at 2.79 Å"}, "shortest_distances_of_other_pairs_Å": {"Sc–Sc": 3.61}, "lowest_mixture_of_other_formulas": [{"formula": "Sc2Se3", "space_group": "Fddd", "share_of_atoms": 0.556, "formation_energy_eV_per_atom": -1.97, "structure_is_from": "the Materials Project"}, {"formula": "ScH3", "space_group": "P6_3cm", "share_of_atoms": 0.444, "formation_energy_eV_per_atom": -0.602, "structure_is_by_analogy": true}], "energy_above_that_mixture_meV_per_atom": -52}, "structure": {"cell": {"a": 3.606, "c": 3.702}, "sites": [["Sc", "1a", 0, 0, 0], ["H", "1c", "1/3", "2/3", 0], ["Se", "1f", "2/3", "1/3", 0.5]], "relaxed_in": "r²SCAN", "before_relaxation": {"source": "a calculated one, made by putting other elements into a structure from the Materials Project or the Crystallography Open Database and relaxing it with the learned potential PET-OMat", "space_group": "P-6m2", "cell": {"a": 3.611, "c": 3.723}, "sites": [["Sc", "1a", 0, 0, 0], ["H", "1c", "1/3", "2/3", 0], ["Se", "1f", "2/3", "1/3", 0.5]]}}, "notes_on_the_results": {"notes": ["Through its 3 H and 6 Se, Sc shares faces with 8 Sc, and corners with 12 Sc.", "The relaxed crystal is itself among the listed phases, one built by analogy with a form of LuHSe.", "No moments survive from a start with parallel spins.", "The band gap is direct, at A.", "At its size, the gap in r²SCAN is typically 20 to 40% too narrow, by our tests, and can be under half the real one."]}, "run_times": {"relaxation_and_ground_state": ["The learned potential PET-MAD, first guess at the structure, which DFT may not use (3 atoms): 12 s on 4 vCPUs (AMD EPYC).", "r²SCAN single point, 2 runs (3 atoms): 4 s (294 k-points, spin-polarised) and 4 s (10×10×10 k-mesh) on 4 vCPUs (AMD EPYC).", "r²SCAN relaxation (3 atoms, 294 k-points, 5 steps): 5 s on 4 vCPUs (AMD EPYC).", "r²SCAN single point with band energies, 2 runs (3 atoms, 294 k-points): 3 s (bands at 11 k-points) and 4 s (bands at 128 k-points) on 4 vCPUs (AMD EPYC).", "Together these used 2.1 vCPU-minutes."]}}